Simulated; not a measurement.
{"formula": "BaHfN2", "space_group": "P4/nmm", "property": "point defect", "of": {"defect": "interstitial Ba"}, "method": {"name": "HSE06 supercell at one k-point, with the atoms held where r²SCAN left them after a search in PBEsol, and corrected for its size", "program": "VASP 6.6.1, with our DFT code for the band gap and the permittivities, and pydefect 0.10.1 for the correction", "known_error": "This sort of defect wasn't checked systematically, but donors' levels deeper than 0.1 eV were 0.3 eV from measured ones on average, and anion vacancies' 0.5 eV."}, "notes": ["Charges from +2 to 0 were calculated, in a supercell of 64 atoms whose images lie 11.7 Å apart. There, at one mean-value k-point, away from Γ, VASP relaxed six defect structures with PBEsol, and then, with r²SCAN, the best at each charge that the defect held. A relaxation stops, often at its first step in the second functional, once it is predicted to gain under 4 meV more in the first or 8 meV in the second, and that gain is counted. One that runs out of steps may have up to 50 meV left. The size correction (after Kumagai and Oba) uses a static permittivity of 20 to 31 by axis.", "Only its likeliest places were calculated, so a lower one may have been missed. Only the nearest neighbours are listed, so longer bonds may be left out.", "A shallow level's depth isn't the hybrid's own, since the model takes its mass and permittivity from the study in r²SCAN.", "The remaining notes are on the crystal's structure and ground state.", "The gap in r²SCAN is typically 20 to 30% too narrow, by our tests."], "caution": "Some of these results are doubtful; see the notes after them.", "structure": {"origin_choice": 2, "cell": {"a": 4.132, "c": 8.394}, "sites": [["Ba", "2c", 0.25, 0.25, 0.3486], ["Hf", "2c", 0.25, 0.25, 0.9145], ["N", "2a", 0.75, 0.25, 0], ["N", "2c", 0.25, 0.25, 0.679]], "relaxed_in": "r²SCAN", "starting_structure": "a calculated one from the Materials Project"}, "values": {"host_band_gap_eV": 2.29, "stable_charges": [2, 1, 0], "further_charges_may_be_stable": true, "transition_levels": [{"charges": "+2/+1", "above_valence_band_eV": 2.26, "below_conduction_band_eV": 0.02, "kind": "shallow donor"}, {"charges": "+1/0", "above_valence_band_eV": 2.29, "below_conduction_band_eV": 0.0, "kind": "shallow donor"}]}, "ground_state": {"method": "r²SCAN", "program": "our DFT code", "energy_above_hull_meV_per_atom": 0, "magnetic_order": "none"}, "notes_on_the_results": {"notes": ["VASP then ran HSE06 on two of the defect's structures and on the perfect cell, with the atoms held. Those are the states that were stable in r²SCAN or might become so, and the hybrid hasn't tested any other charge. The valence-band top is the perfect cell's highest level, moved by r²SCAN's step from its k-point to the true top, and the gap of 2.3 eV is HSE06's by our DFT code. These values leave out spin–orbit coupling, which narrows the ground state's gap by 0.07 eV.", "As the Fermi level rises through the gap, the defect's charge goes from +2 to +1, then 0. (+2/+1) is shallow: no deeper state of its electron was found, and a hydrogen-like model with a calculated band mass of 0.33 free-electron masses binds it by roughly 0.024 eV. (+1/0) is shallow: no deeper state of its electron was found, and a hydrogen-like model with a calculated band mass of 0.33 free-electron masses binds it by under 0.01 eV. No negative state was found to be stable in the gap.", "Counting from the valence-band top, the study from r²SCAN's energies, in the same gap, has (+2/+1) shallow, about 0.024 eV from the conduction-band bottom by a hydrogen-like model; (+1/0) shallow, under 0.01 eV from the conduction-band bottom by a hydrogen-like model.", "At a charge of +2, it has 4 N at 2.58 Å and 4 Ba at 3.03 Å.", "In HSE06 some of the charge is in a band at a charge of +1, so that state is left out.", "No run was made at a negative charge, since the search stops where PBEsol shows no level of the defect's own for more electrons, so such a state isn't ruled out.", "These further numbers aren't settled. A state at a charge of +1 isn't counted, since some of the charge is in a band. If it is counted, then by HSE06's own states, at +2 and +1, (+2/+1) lies 0.09 eV inside the conduction band. The energy of so spread an electron depends on the cell. At its one k-point, the perfect crystal's lowest empty level lies 0.51 eV above the conduction-band bottom, and the electron gains up to 0.11 eV by exchange with itself."]}, "run_times": {"this_property": ["Our DFT code, r²SCAN single point (8 atoms, 64 k-points): 10 s on 4 vCPUs (Intel Xeon Platinum 8488C).", "Our DFT code, HSE06 single point with band energies (8 atoms, 64 k-points, bands at 1 k-point): 25 s on 16 vCPUs (AMD EPYC).", "Our DFT code, r²SCAN single point with band energies (8 atoms, 128 k-points, bands at 4 k-points): 8 s on 4 vCPUs (AMD EPYC).", "Our DFT code, r²SCAN DFPT Γ-point phonons, permittivity and Born charges with their ground state (8 atoms, 100 k-points, further k-points of its own for the field's response): 25 s on 16 vCPUs (AMD EPYC).", "pydefect, finite-size charge corrections, 7 runs: 2 s each on 4 vCPUs (Intel Xeon), summing to 14 s.", "Its runs, timed or not, include those on the perfect crystal, and the semilocal search for the defect's structures."]}}